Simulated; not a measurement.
{"material": "amorphous Si₄₇N₄₃O₁₀ at 2.877 g/cm³", "nominal_atomic_percent": {"N": 43.0, "O": 10.0, "Si": 47.0}, "how_its_cells_were_made": "Learned potentials (NEPs) cooled 6 melts of about 100 atoms (starting temperature 4000 to 4600 K) at 7.3 to 120 K/ps, at the stated density. Of several coolings of each, the amorphous one of lowest energy was annealed by the learned potential PET-MAD. The amorphous ones were 5 from NEP89 and 1 from the NEP fitted to PBEsol. VASP, in r²SCAN+rVV10 without spin, then relaxed each glass's atoms at 0 K. Springs hindered gas molecules from forming while it was hot. The density is an input. So fast a quench leaves far more dangling bonds than a real film has, and the composition may really crystallise or unmix.", "cell": "Number 6 of 6. One cell's values scatter about the glass's.", "atoms_in_the_cell": {"N": 44, "O": 10, "Si": 48}, "structure": {"method": "A learned potential's quench, last relaxed in r²SCAN+rVV10 by our DFT code.", "cubic_cell_side_angstrom": 10.703, "positions_angstrom": {"N": [[0.61, 6.52, 9.72], [0.41, 4.66, 7.66], [1.55, 8.18, 1.25], [7.9, 9.84, 5.47], [0.32, 3.12, 5.31], [4.53, 3.11, 8.8], [10.08, 9.44, 7.51], [3.94, 9.33, 5.08], [2.95, 5.67, 8.36], [1.11, 7.33, 6.93], [10.0, 5.85, 5.43], [5.68, 0.7, 4.67], [4.24, 0.98, 6.88], [8.22, 1.96, 4.79], [10.41, 0.39, 5.35], [1.9, 9.98, 6.47], [5.9, 7.82, 5.65], [6.47, 0.95, 9.97], [7.65, 1.13, 7.34], [1.46, 5.5, 1.4], [1.74, 9.0, 9.15], [8.97, 1.38, 0.7], [10.54, 8.64, 4.74], [8.89, 9.66, 2.38], [5.91, 3.1, 5.91], [1.7, 3.83, 9.91], [3.45, 9.95, 2.55], [8.68, 3.66, 6.76], [1.54, 6.71, 3.91], [2.08, 2.55, 7.48], [9.94, 6.84, 2.31], [4.09, 4.96, 0.2], [8.15, 7.48, 4.2], [3.27, 2.39, 4.81], [9.83, 4.37, 0.47], [7.68, 3.2, 9.4], [3.18, 4.47, 2.97], [4.2, 9.26, 7.99], [2.57, 4.88, 5.73], [6.18, 9.22, 3.23], [10.06, 2.45, 8.95], [7.57, 6.14, 6.76], [3.93, 6.96, 1.67], [4.08, 9.12, 0.05]], "O": [[2.27, 1.78, 2.49], [3.12, 0.68, 9.32], [7.81, 4.7, 4.52], [4.17, 6.53, 4.2], [8.33, 7.94, 8.76], [4.77, 2.39, 2.41], [10.14, 1.64, 3.03], [10.11, 9.04, 10.26], [8.51, 6.72, 0.2], [0.7, 10.65, 1.72]], "Si": [[6.97, 8.6, 4.65], [3.27, 8.53, 1.45], [6.13, 6.99, 7.16], [3.3, 9.72, 9.37], [4.76, 1.87, 5.5], [3.64, 10.07, 6.58], [4.25, 7.61, 5.42], [9.39, 8.2, 3.24], [9.54, 9.74, 5.91], [0.85, 3.23, 8.51], [8.64, 6.43, 9.3], [6.07, 2.99, 1.54], [2.84, 5.59, 4.22], [5.35, 6.27, 0.69], [6.74, 5.1, 2.11], [2.05, 3.21, 5.82], [4.79, 10.07, 3.78], [7.28, 0.73, 5.56], [3.38, 2.8, 3.12], [3.15, 5.43, 1.53], [9.13, 9.34, 8.97], [8.55, 2.49, 8.0], [5.78, 8.48, 10.66], [5.91, 8.89, 8.38], [7.22, 0.04, 8.67], [6.01, 2.65, 9.94], [7.21, 1.05, 0.89], [8.86, 5.65, 1.37], [0.52, 7.04, 5.3], [9.97, 1.86, 4.63], [7.14, 9.62, 1.81], [10.21, 4.37, 6.26], [7.25, 5.07, 8.21], [3.83, 5.72, 6.86], [9.85, 0.47, 1.92], [0.68, 5.01, 0.01], [5.38, 4.1, 7.26], [3.33, 4.43, 9.5], [0.94, 6.86, 2.27], [1.06, 8.97, 7.56], [0.82, 8.18, 10.36], [8.31, 6.11, 5.24], [1.27, 6.09, 8.13], [7.55, 3.39, 5.43], [1.99, 0.19, 2.73], [3.46, 1.77, 8.16], [9.19, 2.89, 10.45], [1.13, 10.22, 4.91]]}}, "density": {"method": "It's an input.", "g_per_cm3": 2.88}, "pressure": {"method": "The static pressure at that density, in r²SCAN+rVV10 by our DFT code.", "known_error": "It was within 1.5 GPa of VASP's in 19 films. It depends on the quench, and isn't a prediction of a deposited film's stress.", "gpa": -0.7}, "thermal_conductivity": {"method": "Calculated by the harmonic theory of Allen and Feldman, in r²SCAN+rVV10 without spin, by our plane-wave PAW DFT code. That relaxed the cell's atoms again at its volume, to 0.003 eV/Å, and found its force constants by perturbation theory, at 500 eV and the k-point (¼, ¼, ¼). They were interpolated to 4×4×4 wavevectors, with the long-ranged forces of the Born charges. A mode's diffusivity sums its couplings to the others by the heat flux, and we gave that sum's delta function a Gaussian's standard deviation of 1.7 meV, which is four spacings of the lower half of the modes. The modes have Bose–Einstein statistics, and the structure is frozen at every temperature. Anharmonicity, the long free paths of sound waves, any electrons' heat and a film's interfaces are left out.", "known_error": "It failed its check, and can read far too low. For 17 films of silicon nitride, silicon and carbon at room temperature, it gave a median 0.7 of the measured value, and 0.4 to 1.0 for eight in ten. It told them apart no better than one constant does. Hydrogenated silicon came out at a third of the measured value, and a bulk diamond-like carbon at under a tenth. Three carbon films read 0.8 to 1.5 at room temperature, and 0.4 to 0.9 at 100 K.", "cautions": ["Some of these results are doubtful; see the notes after them."], "at_300_k_w_per_m_k": 1.15, "along_x_y_and_z_at_300_k_w_per_m_k": [1.2, 1.18, 1.07], "by_temperature_w_per_m_k": {"100 K": 0.44, "150 K": 0.701, "200 K": 0.898, "250 K": 1.04, "300 K": 1.15, "400 K": 1.29, "500 K": 1.37, "600 K": 1.42}, "notes_on_the_results": {"cautions": ["In this cell, halving or doubling the Gaussian changes the value at 100 K by 12%."]}}, "dielectric_response": {"method": "Perturbation theory in r²SCAN+rVV10 by our DFT code, on a shifted 2×2×2 mesh, with the ions' part from the harmonic modes at Γ. One soft mode can dominate that part in a cell.", "known_error": "These weren't checked against measurements, and defect levels in a quenched cell's gap can inflate them. In 16 cells the electronic constant was a median 7% above that of a method in VASP, and the static one 11%.", "electronic_dielectric_constant": 5.35, "static_dielectric_constant": 10.9, "mean_born_charges_e": {"N": -2.61, "O": -2.09, "Si": 2.83}}, "run_times": ["r²SCAN+rVV10 relaxation, perturbation theory with a field and Allen–Feldman sums in our DFT code (102 atoms): 664 s on 16 vCPUs (AMD EPYC)."]}